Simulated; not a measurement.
{"formula": "NaTlSiF6", "space_group": "P312", "property": "refractive index and optical absorption", "method": {"name": "r²SCAN with spin–orbit coupling, by independent particles, with the shift that would give HSE06's gap without the coupling, and without excitons, local fields or phonons", "program": "dft", "known_error": "In our tests it missed 15 measured gaps of compounds of Tl, Pb or Bi by 0.4 eV on average, mostly too low, and eight refractive indices were 4% too high."}, "notes": ["Each transition is smeared by 0.1 eV, which limits how well an onset is placed.", "In our tests on five halides of Tl or Pb, HSE06's gap with the coupling was 0.4 to 1.0 eV narrower than the measured one.", "The remaining notes are on the crystal's structure and ground state.", "Without spin–orbit coupling, the gap in r²SCAN of a halide of Tl or Pb is typically about 10% too narrow.", "With spin–orbit coupling a gap in r²SCAN is usually too narrow, so it needn't be nearer the real one than the gap without."], "values": {"refractive_index_at_long_wavelengths": 1.47, "electronic_permittivity": 2.16, "refractive_index_at_589_nm": 1.48, "birefringence_at_long_wavelengths": 0.001, "birefringence_at_589_nm": 0.0, "abbe_number": 46, "onset_of_direct_absorption_at_1_per_μm_eV": 6.5, "onset_above_band_gap_eV": 0.12, "onset_of_direct_absorption_at_10_per_μm_eV": 6.52, "direct_absorption_at_589_nm_per_μm": 0, "efficiency_of_an_ideal_solar_cell_0.5_μm_thick_by_direct_absorption_percent": 0.0}, "structure": {"cell": {"a": 5.492, "c": 5.633}, "sites": [["Na", "1a", 0, 0, 0], ["Tl", "1d", "1/3", "2/3", 0.5], ["Si", "1e", "2/3", "1/3", 0], ["F", "6l", 0.4097, 0.084, 0.8268]], "relaxed_in": "r²SCAN", "starting_structure": "a calculated one from the Alexandria database"}, "ground_state": {"method": "r²SCAN", "program": "dft", "energy_above_hull_meV_per_atom": 29, "magnetic_order": "none"}, "notes_on_the_results": {"notes": ["Every transition is moved up by 0.75 eV, which without the coupling would make the least direct gap 6.87 eV, as in HSE06. The coupling narrows r²SCAN's least direct gap by 0.37 eV, to 5.76 eV, which the shift makes 6.50 eV. It narrows r²SCAN's band gap by 0.32 eV, and the same change turns the 6.70 eV in HSE06 into 6.39 eV.", "All polarisations reach 1 per μm together, at 6.50 eV.", "Up to 14 eV, the mean ε₂, smoothed by 0.1 eV, has 5 peaks, of which the lowest in energy and the most prominent are 2.7 at 7.0 eV, 2.4 at 8.1 eV, 2.8 at 8.8 eV and 1.2 at 10.0 eV.", "Without the coupling, by the same functional and shift, absorption would reach 1 per μm at 6.87 eV, which is 0.17 eV above its band gap of 6.70 eV; the spread between polarisations would be 0.17 eV; the index at 589 nm would be 1.48; the Abbe number would be 49.8; a film's efficiency would be 0.0%."]}, "run_times": {"this_property": ["r²SCAN single point, 2 runs (9 atoms): 6 s (7×7×7 k-mesh) and 7 s (81 k-points) on 4 vCPUs.", "HSE06 single point with band energies (9 atoms, 4×4×4 k-mesh, bands at 1 k-point): 13 s on 16 vCPUs (Intel Xeon).", "r²SCAN+SOC single point with band energies (9 atoms, 81 k-points, with a search for the band edges over many further k-points): 14 s on 16 vCPUs (Intel Xeon).", "r²SCAN+SOC single point with independent-particle optics (9 atoms, 5×5×5 k-mesh, 25×25×25 k-mesh for the optics, 134 bands): 10 min on 16 vCPUs (Intel Xeon).", "r²SCAN single point with independent-particle optics (9 atoms, 5×5×5 k-mesh, 25×25×25 k-mesh for the optics, 67 bands): 2.2 min on 16 vCPUs (Intel Xeon).", "r²SCAN single point with independent-particle optics (9 atoms, 5×5×5 k-mesh, 67 bands, k·p interpolation between the k-points): 30 s on 4 vCPUs (Intel Xeon).", "Together these used 3.5 vCPU-hours."]}}